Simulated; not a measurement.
{"formula": "Zr2GaSb3", "space_group": "P-4m2", "property": "relaxed structure and formation energy", "method": {"name": "r²SCAN", "program": "dft", "known_error": "On compounds other than oxides and halides in our tests, it missed measured formation enthalpies by 0.06 eV per atom and volumes by 1.6% on average. Its competing phases and elements may have used one too. Put on one zero, their energies agreed within 0.13 meV per atom in nine of ten, but about one magnetic run in fifty ended in another state."}, "notes": ["A learned potential took the relaxation's first steps, and DFT finished it. No distortion of lower symmetry was looked for, except any that an order of spins or orbitals brings, so the crystal may be unstable against one.", "The values with spin–orbit coupling rest on a further run, with no atom moved. All the others leave it out.", "The hull is built from a list of measured and predicted phases of these elements, in the same method. Most of those were relaxed by a learned potential and then loosely by DFT, which in a few left the potential's cell as it was.", "In our tests the cohesive energies of 22 transition metals missed by 0.4 eV per atom on average, and a compound carries its elements' errors in proportion.", "The states at the Fermi level are averaged over about 0.1 eV.", "A label such as Sb1 counts that element's sites, in the structure's order.", "The formation energy is relative to ω-Zr (lower in r²SCAN than its usual form), α-Ga and rhombohedral Sb.", "Our list of phases has no other structure of this formula, so none was compared."], "structure": {"cell": {"a": 3.928, "c": 8.781}, "sites": [["Zr", "2g", 0, 0.5, 0.2607], ["Ga", "1a", 0, 0, 0], ["Sb", "1b", 0.5, 0.5, 0], ["Sb", "2g", 0, 0.5, 0.6147]], "relaxed_in": "r²SCAN", "before_relaxation": {"source": "a calculated one, made by putting other elements into a structure from the Materials Project or the Crystallography Open Database and relaxing it with the learned potential PET-OMat", "space_group": "P-4m2", "cell": {"a": 3.944, "c": 8.762}, "sites": [["Zr", "2g", 0, 0.5, 0.2602], ["Ga", "1a", 0, 0, 0], ["Sb", "1b", 0.5, 0.5, 0], ["Sb", "2g", 0, 0.5, 0.6151]]}}, "values": {"formation_energy_eV_per_atom": -0.661, "energy_above_hull_meV_per_atom": 0, "cohesive_energy_eV_per_atom": 4.3, "band_gap_eV": 0.0, "states_at_fermi_level_per_eV_per_atom": 0.32, "unenhanced_sommerfeld_coefficient_mJ_per_K2_per_mol_of_atoms": 0.76, "density_g_per_cm3": 7.57, "volume_Å3_per_atom": 22.58, "magnetic_order": "none", "formation_energy_with_spin_orbit_eV_per_atom": -0.662, "band_gap_with_spin_orbit_eV": 0.0, "states_at_fermi_level_with_spin_orbit_per_eV_per_atom": 0.34, "dimensions_of_bonding": 3, "is_polar": false, "nearest_neighbours_Å": {"Ga–Sb": 2.78, "Zr–Sb": 2.99}, "neighbours": {"Zr": "7 Sb (4 at 2.99, 2 at 3.02 and 1 at 3.11 Å) and 2 Ga at 3.02 Å", "Ga": "4 Sb at 2.78 Å and 4 Zr at 3.02 Å", "Sb1": "4 Ga at 2.78 Å and 4 Zr at 3.02 Å", "Sb2": "5 Zr (4 at 2.99 and 1 at 3.11 Å) and 4 Sb at 3.43 Å"}, "shortest_distances_of_other_pairs_Å": {"Zr–Zr": 3.93, "Ga–Ga": 3.93}, "lowest_mixture_of_other_formulas": [{"formula": "ZrSb2", "space_group": "Pnnm", "share_of_atoms": 0.75, "formation_energy_eV_per_atom": -0.637, "structure_is_from": "the Materials Project"}, {"formula": "ZrGa2", "space_group": "Imma", "share_of_atoms": 0.25, "formation_energy_eV_per_atom": -0.642, "structure_is_from": "our own calculations"}], "energy_above_that_mixture_meV_per_atom": -23}, "notes_on_the_results": {"notes": ["The ZrGa₂ in the mixture lies 26 meV per atom below a measured form, which is in space group Cmmm (COD 1522709).", "The relaxed crystal is itself among the listed phases, one built by analogy with a form of Hf₂GaSb₃.", "No lower state came from starting with parallel spins."]}, "run_times": {"relaxation_and_ground_state": ["The learned potential PET-MAD, first guess at the structure, which DFT may not use (6 atoms): 13 s on 4 vCPUs (AMD EPYC).", "r²SCAN single point, 5 runs (6 atoms): from 8 s (256 k-points, light settings) to 23 s (648 k-points) on 4 vCPUs (AMD EPYC), summing to 79 s.", "r²SCAN relaxation (6 atoms, 294 k-points, 5 steps): 15 s on 4 vCPUs (AMD EPYC).", "r²SCAN single point with band energies (6 atoms, 294 k-points, bands at 160 k-points): 25 s on 4 vCPUs (AMD EPYC).", "r²SCAN single point with density of states (6 atoms, 128 k-points, 1,024-point k-mesh for the density of states): 15 s on 4 vCPUs (AMD EPYC).", "r²SCAN+SOC single point with density of states (6 atoms, 128 k-points, 1,024-point k-mesh for the density of states): 20 s on 16 vCPUs (AMD EPYC).", "Together these used 15 vCPU-minutes."]}}